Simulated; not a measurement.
{"formula": "Rb2U3O8(IO3)4", "space_group": "P-1", "property": "electric field gradients and quadrupole couplings", "method": {"name": "r²SCAN", "program": "dft", "known_error": "In our tests on 74 crystals, 83 quadrupole couplings of various elements lay typically 10% from the measured ones, and within 25% four times in five, though small ones can be far off."}, "notes": ["The gradients are for atoms at rest. Vzz is the tensor's principal value of largest size. A coupling is the size of eQVzz/h, for the isotope's tabulated quadrupole moment Q (Stone, IAEA, INDC(NDS)-0833, 2021). A site's number counts its element's sites in the structure's order. The gradients are calculated with harder PAW data than usual, which can change the gradients at elements other than U by about a tenth.", "Spin–orbit coupling is left out, which can move the gradients at and beside U and I. In our tests it moved some heavy elements' by next to nothing, and Bi's in Bi₂Se₃ by over half.", "The remaining notes are on the crystal's structure and ground state.", "Where empty 5f levels set the gap, that in r²SCAN can be far narrower than a hybrid functional's, and we haven't tested it against measurement.", "With spin–orbit coupling a gap in r²SCAN is usually too narrow, so it needn't be nearer the real one than the gap without."], "caution": "Some of these results are doubtful; see the notes after them.", "values": {"sites": {"Rb": {"Vzz_1e21_V_per_m2": 2.31, "asymmetry": 0.82, "isotope": "87Rb", "quadrupole_coupling_size_MHz": 7.47, "highest_NQR_line_MHz": 4.13}, "U1": {"Vzz_1e21_V_per_m2": -91.3, "asymmetry": 0.6, "Vzz_axis": "at 89° to its shortest bond (to O)"}, "U2": {"Vzz_1e21_V_per_m2": 85.6, "asymmetry": 0.12, "Vzz_axis": "towards a neighbouring O"}, "I1": {"Vzz_1e21_V_per_m2": -60.4, "asymmetry": 0.33, "isotope": "127I", "quadrupole_coupling_size_MHz": 1005, "highest_NQR_line_MHz": 295}, "I2": {"Vzz_1e21_V_per_m2": -60.4, "asymmetry": 0.2, "isotope": "127I", "quadrupole_coupling_size_MHz": 1005, "highest_NQR_line_MHz": 299}, "O1": {"Vzz_1e21_V_per_m2": -1.35, "asymmetry": 0.46, "isotope": "17O", "quadrupole_coupling_size_MHz": 0.838, "highest_NQR_line_MHz": 0.242}, "O2": {"Vzz_1e21_V_per_m2": 14.8, "asymmetry": 0.14, "isotope": "17O", "quadrupole_coupling_size_MHz": 9.15, "highest_NQR_line_MHz": 2.73}, "O3": {"Vzz_1e21_V_per_m2": 14.9, "asymmetry": 0.05, "isotope": "17O", "quadrupole_coupling_size_MHz": 9.19, "highest_NQR_line_MHz": 2.76}, "O4": {"Vzz_1e21_V_per_m2": 15.1, "asymmetry": 0.17, "isotope": "17O", "quadrupole_coupling_size_MHz": 9.36, "highest_NQR_line_MHz": 2.79}, "O5": {"Vzz_1e21_V_per_m2": 12.0, "asymmetry": 0.24, "isotope": "17O", "quadrupole_coupling_size_MHz": 7.43, "highest_NQR_line_MHz": 2.2}, "O6": {"Vzz_1e21_V_per_m2": -4.07, "asymmetry": 0.26, "isotope": "17O", "quadrupole_coupling_size_MHz": 2.52, "highest_NQR_line_MHz": 0.747}, "O7": {"Vzz_1e21_V_per_m2": 15.2, "asymmetry": 0.1, "isotope": "17O", "quadrupole_coupling_size_MHz": 9.39, "highest_NQR_line_MHz": 2.81}, "O8": {"Vzz_1e21_V_per_m2": 1.23, "asymmetry": 0.47, "isotope": "17O", "quadrupole_coupling_size_MHz": 0.76, "highest_NQR_line_MHz": 0.219}, "O9": {"Vzz_1e21_V_per_m2": 14.0, "asymmetry": 0.13, "isotope": "17O", "quadrupole_coupling_size_MHz": 8.67, "highest_NQR_line_MHz": 2.59}, "O10": {"Vzz_1e21_V_per_m2": 1.05, "asymmetry": 0.3, "isotope": "17O", "quadrupole_coupling_size_MHz": 0.652, "highest_NQR_line_MHz": 0.192}}}, "structure": {"cell": {"a": 7.079, "b": 8.012, "c": 9.163, "alpha": 91.17, "beta": 104.8, "gamma": 91.85}, "sites": [["Rb", "2i", 0.2449, 0.593, 0.8482], ["U", "1a", 0, 0, 0], ["U", "2i", 0.4508, 0.0798, 0.8063], ["I", "2i", 0.1227, 0.8014, 0.3784], ["I", "2i", 0.2981, 0.3496, 0.4397], ["O", "2i", 0.0491, 0.2131, 0.0686], ["O", "2i", 0.0493, 0.2847, 0.4438], ["O", "2i", 0.1092, 0.1092, 0.7146], ["O", "2i", 0.099, 0.6009, 0.2854], ["O", "2i", 0.2278, 0.9147, 0.2391], ["O", "2i", 0.3089, 0.9845, 0.9858], ["O", "2i", 0.3506, 0.5228, 0.5746], ["O", "2i", 0.426, 0.87, 0.7267], ["O", "2i", 0.4309, 0.1882, 0.5581], ["O", "2i", 0.4724, 0.2932, 0.8782]], "relaxed_in": "r²SCAN", "starting_structure": "a measured one from the Crystallography Open Database"}, "ground_state": {"method": "r²SCAN", "program": "dft", "energy_above_hull_meV_per_atom": 0, "magnetic_order": "none"}, "notes_on_the_results": {"notes": ["Where the asymmetry is near 1, Vzz's sign and axis say little."]}, "run_times": {"this_property": ["r²SCAN single point with electric field gradients (29 atoms, 90 k-points, 800 eV cutoff): 2.2 min on 16 vCPUs (AMD EPYC)."]}}